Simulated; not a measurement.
{"material": "amorphous Nb₂O₅", "defect": "Ag in place of Nb", "method": "These results are calculated by density functional theory, in the hybrid HSE06 unless a key names another functional. The film is modelled by 6 periodic cells, with no surface, which were chosen from 8 for a low energy and a wide gap. First the learned potential PET-MAD-S 1.6 quenched them from the melt at about 60 K/ps, with springs to keep hot anions from pairing. r²SCAN then aged each by keeping whichever of over 100 local disturbances lowered it, and r²SCAN+rVV10 relaxed it to zero stress. Plain r²SCAN then relaxed its atoms once more. Each site is a random Nb atom of a cell. The film only relaxes about the defect, and isn't melted or annealed with it, so an impurity that was there during growth may be bonded otherwise. Our plane-wave PAW DFT code relaxed each charge at fixed volume and spin, first in r²SCAN (500 eV) from distorted starts and from the neighbouring charges' structures, and then in HSE06 (450 eV) from the best of those, at Γ. Spin–orbit coupling and zero-point motion are left out. Charged cells have Kumagai and Oba's correction, and vertical levels that of Gake et al., both in our own code, with the film's dielectric constants from perturbation theory in r²SCAN, at Γ in one to three of its cells.", "known_error": "In our tests, mostly on vacancies, H and main-group guests in oxides and nitrides, a site's thermodynamic level in HSE06 moved by 0.05 eV in VASP at the same structures (root mean square), by 0.2 in a cell four times as large, and by 0.2 with 60% more starts, which moved a mean of six sites by 0.1. Most hardly moved, and a few by 1 eV or more. Those starts moved HSE06's vertical levels by 0.4 eV, and formation energies in both HSE06 and r²SCAN by 0.2, apart from two sites in Si₃N₄. Where we compared them, HSE06's gaps of such cells lay from about 1.5 eV under measured ones (SiO₂ and AlN) to about 1 over (Nb₂O₅), so whether a level near an edge is in a real film's gap isn't settled.", "check_against_measurements": "In HSE06, eleven vertical levels in amorphous oxides were 0.9 eV from measured absorption, photoemission and detrapping energies (root mean square), which misses our bar of 0.6, though an absorption also has the attraction that these leave out. The error in a change was 1.2 eV, against 2.1 for predicting none. HSE06's thermodynamic levels in two silicate glasses failed against redox potentials in melts: under 80% of pairs were in order, and changes were worse than predicting none. A melt compensates each charge and these cells don't, and the errors follow the defect's charge, by about 1 eV for each unit.", "warnings": ["Some of these results are doubtful; see the notes after them."], "definitions": "A level is the Fermi level at which two relaxed charges are equal in energy, whatever barrier lies between them. A vertical level keeps the atoms of its first charge, and has no attraction between electron and hole. Each method's edges are its own highest filled and lowest empty levels of the same cell with nothing added. They can be tail states, and they and the film's own traps can lie on the miscoordinated atoms that a fast quench leaves. U is the level at which a charge gains an electron less that at which it loses one. It is given only at sites where every carrier is on or beside the defect, and the spin on the Ag changes in both steps with no bond between anions made or broken, so its mean needn't be the difference of the mean levels. A carrier counts as spread if under about half of it lies in a sphere of 15 atoms' volume. So small a cell can't hold a shallow, hydrogen-like state. A state with no unpaired electron is spin-restricted. Each method has its own state of each charge, which is the lowest that it found, except that one with a spread carrier has to be 0.7 eV lower to count, and one with a carrier trapped elsewhere 0.5 eV. Charges that weren't tried can be lower, as the film itself can trap further carriers. A bond is any contact within 0.45 Å of the covalent radii's sum that no third atom bridges at over 80°. Formation energies have the Fermi level at the method's own valence edge, and exchange atoms with fcc Ag and bcc Nb. They leave out what the glass itself gained, where undoing the defect shows a gain. If the Ag held all the change, its formal valence would be the charge plus 5. An atom's spin or share is that in its Voronoi cell.", "charges_tried": ["0", "−1", "−2", "−3", "−4"], "site": "5 of 6", "place_angstrom": [8.82, 11.55, 6.56], "bonds_of_the_Nb_that_was_there_in_r2scan": "O at 1.88, O at 1.94, O at 1.96, O at 1.98, O at 2.08, O at 2.18 Å", "the_host_cells_atoms_by_number_of_bonds_in_r2scan": {"Nb": {"4": 1, "5": 11, "6": 17, "7": 1}, "O": {"1": 2, "2": 53, "3": 20}}, "structure_before_relaxing_made_from_the_r2scan_host": {"lattice_angstrom": [[11.765, 0.346, 0.463], [0.338, 11.772, 0.193], [0.458, 0.195, 11.737]], "positions_angstrom": {"Nb1": [0.79, 10.2, 6.24], "Nb2": [12.47, 1.19, 11.89], "Nb3": [1.49, 6.69, 4.78], "Nb4": [5.29, 5.58, -1.07], "Nb5": [4.36, 4.09, 1.73], "Nb6": [7.55, 4.98, 6.65], "Nb7": [2.2, 2.2, 2.09], "Nb8": [11.24, 4.15, 4.34], "Nb9": [8.35, 6.76, 0.3], "Nb10": [4.8, 3.25, 8.21], "Nb11": [9.08, 1.04, 11.5], "Nb12": [4.01, 11.77, 6.88], "Nb13": [5.08, 6.5, 4.51], "Nb14": [8.34, 4.84, 3.07], "Nb15": [6.08, 11.18, 3.95], "Nb16": [5.52, 1.91, 11.16], "Nb17": [8.27, 1.8, 3.25], "Nb18": [3.33, 7.57, 1.54], "Nb19": [2.2, 5.88, 8.24], "Nb20": [0.61, 7.03, 11.44], "Nb21": [7.99, 2.19, 8.16], "Nb22": [2.38, 4.13, 10.76], "Nb23": [0.87, 10.51, 2.73], "Nb24": [4.65, 8.54, 8.69], "Nb25": [7.08, 8.17, 2.81], "Nb26": [10.36, 7.91, 3.52], "Nb27": [7.58, 8.54, 6.24], "Nb28": [1.49, 10.06, 9.87], "Nb29": [3.66, 10.77, 0.98], "O30": [5.0, 7.68, 2.79], "O31": [10.03, 5.67, 3.71], "O32": [2.4, 11.08, 11.59], "O33": [6.15, 8.44, 7.46], "O34": [8.79, 1.87, 9.79], "O35": [7.27, 10.56, 5.39], "O36": [6.18, 8.22, 4.78], "O37": [1.01, 4.97, 4.19], "O38": [5.41, 7.64, 10.11], "O39": [1.24, 6.86, 9.46], "O40": [8.56, 4.01, 7.96], "O41": [12.62, 10.05, 8.58], "O42": [7.14, 1.39, 11.82], "O43": [10.91, 3.61, 5.91], "O44": [2.01, 7.26, 0.27], "O45": [4.13, 2.13, 1.07], "O46": [5.83, 4.9, 9.09], "O47": [11.71, 11.99, 1.97], "O48": [2.35, 9.48, 2.19], "O49": [8.15, 4.3, 5.12], "O50": [5.01, 11.99, 11.35], "O51": [-0.39, 7.15, 4.54], "O52": [7.17, 3.37, 2.74], "O53": [10.77, 10.81, 6.53], "O54": [2.12, 0.3, 1.94], "O55": [8.61, 5.14, 1.19], "O56": [8.76, 0.69, 4.69], "O57": [9.37, 1.28, 7.24], "O58": [3.56, 5.47, 10.35], "O59": [3.63, 4.52, 7.63], "O60": [12.64, 12.24, 10.32], "O61": [10.8, 1.99, 11.67], "O62": [3.57, 7.28, 7.94], "O63": [3.97, 2.9, 10.03], "O64": [6.37, 3.26, 7.07], "O65": [7.06, 0.58, 7.3], "O66": [2.55, 4.09, 1.18], "O67": [3.44, 6.8, 5.23], "O68": [3.22, 9.37, 9.68], "O69": [2.2, 11.53, 6.79], "O70": [5.84, 5.68, 6.0], "O71": [1.29, 6.07, 6.66], "O72": [4.59, 11.41, 5.15], "O73": [4.83, 11.02, 2.43], "O74": [0.92, 5.17, 11.52], "O75": [8.89, 7.62, 2.11], "O76": [12.29, 9.37, 11.46], "O77": [0.57, 2.5, 2.91], "O78": [7.6, 6.19, 10.76], "O79": [6.26, 2.19, 9.37], "O80": [4.62, 9.24, 12.29], "O81": [9.64, 3.17, 3.31], "O82": [1.54, 4.19, 9.13], "O83": [4.03, 1.69, 7.37], "O84": [4.74, 5.02, 3.33], "O85": [11.38, 7.35, 1.97], "O86": [6.39, 1.06, 3.55], "O87": [2.25, 7.05, 3.0], "O88": [1.86, 2.34, 11.74], "O89": [3.43, 2.86, 3.23], "O90": [4.37, 5.96, 0.87], "O91": [8.67, 0.84, 1.8], "O92": [1.03, 11.16, 4.41], "O93": [6.87, 7.86, 0.9], "O94": [7.15, 10.0, 2.79], "O95": [8.67, 8.35, 4.41], "O96": [5.46, 3.9, 0.05], "O97": [7.09, 6.17, 3.48], "O98": [10.44, 7.38, 11.3], "O99": [9.7, 11.16, 11.33], "O100": [4.34, -1.3, 7.75], "O101": [11.19, 9.64, 3.36], "O102": [1.41, 8.65, 5.49], "O103": [8.65, 9.69, 7.24], "O104": [8.22, 6.78, 6.69], "Ag105": [8.82, 11.55, 6.56]}}, "gap_in_hse06_ev": 4.34, "gap_in_r2scan_ev": 3.25, "levels": [{"charges": "0/−1", "above_valence_edge_in_hse06_ev": 1.34, "below_conduction_edge_in_hse06_ev": 2.99, "above_valence_edge_in_r2scan_ev": 0.97, "notes_on_hse06": ["Here the spin changes on the atoms beside the Ag, and hardly on the Ag itself."]}, {"charges": "−1/−2", "above_valence_edge_in_hse06_ev": 2.52, "below_conduction_edge_in_hse06_ev": 1.81, "above_valence_edge_in_r2scan_ev": 1.32, "notes_on_hse06": ["Here the spin changes on the atoms beside the Ag, and hardly on the Ag itself."]}, {"charges": "−2/−3", "above_valence_edge_in_hse06_ev": 2.09, "below_conduction_edge_in_hse06_ev": 2.24, "above_valence_edge_in_r2scan_ev": 1.44, "notes_on_hse06": ["Here neither charge is the lowest anywhere in the gap."]}, {"charges": "−3/−4", "above_valence_edge_in_hse06_ev": 1.9, "below_conduction_edge_in_hse06_ev": 2.44, "above_valence_edge_in_r2scan_ev": 1.49}, {"charges": "−1/−3", "above_valence_edge_in_hse06_ev": 2.31, "below_conduction_edge_in_hse06_ev": 2.03, "above_valence_edge_in_r2scan_ev": 1.38}, {"charges": "−2/−4", "above_valence_edge_in_hse06_ev": 2.0, "below_conduction_edge_in_hse06_ev": 2.34, "above_valence_edge_in_r2scan_ev": 1.46}, {"charges": "−1/−4", "above_valence_edge_in_hse06_ev": 2.17, "below_conduction_edge_in_hse06_ev": 2.16, "above_valence_edge_in_r2scan_ev": 1.41}], "vertical_levels": [{"from_charge": "0", "to_charge": "−1", "above_valence_edge_in_hse06_ev": 3.1, "below_conduction_edge_in_hse06_ev": 1.23}, {"from_charge": "−1", "to_charge": "0", "above_valence_edge_in_hse06_ev": 0.32, "below_conduction_edge_in_hse06_ev": 4.01}, {"from_charge": "−1", "to_charge": "−2", "above_valence_edge_in_hse06_ev": 4.28, "below_conduction_edge_in_hse06_ev": 0.06}, {"from_charge": "−2", "to_charge": "−1", "above_valence_edge_in_hse06_ev": 0.94, "below_conduction_edge_in_hse06_ev": 3.4}, {"from_charge": "−3", "to_charge": "−2", "above_valence_edge_in_hse06_ev": 0.71, "below_conduction_edge_in_hse06_ev": 3.63}, {"from_charge": "−3", "to_charge": "−4", "above_valence_edge_in_hse06_ev": 3.52, "below_conduction_edge_in_hse06_ev": 0.81}, {"from_charge": "−4", "to_charge": "−3", "above_valence_edge_in_hse06_ev": 0.81, "below_conduction_edge_in_hse06_ev": 3.52}], "gained_by_the_glass_itself_in_hse06_ev": 0.04, "gained_by_the_glass_itself_in_r2scan_ev": 0.21, "states_in_hse06": [{"charge": "0", "unpaired_electrons": 0, "carriers": "on or beside the defect", "lowest_of_the_charges_tried_at_fermi_levels": "below 1.34 eV", "formation_energy_in_r2scan_ev": 10.75, "bonds_of_the_added_Ag": "O at 2.03, O at 2.09, O at 2.12 Å", "new_bonds_between_anions": ["O53–O57 at 1.23 Å"], "other_minima": [{"uncorrected_energy_over_this_in_hse06_ev": 0.22, "unpaired_electrons": 0}], "unpaired_electrons_tried_in_either_method": [0, 2, 4], "starts": {"HSE06": 3, "r²SCAN": 45}, "largest_force_ev_per_angstrom": 0.033, "relaxed_positions_of_atoms_that_moved_over_0.15_angstrom": {"Nb1": [1.85, 10.29, 6.23], "Nb2": [12.32, 1.19, 11.96], "Nb3": [1.85, 6.74, 4.82], "Nb5": [4.61, 3.93, 1.85], "Nb6": [7.66, 4.51, 6.43], "Nb7": [1.82, 2.63, 2.03], "Nb8": [11.46, 4.95, 4.55], "Nb9": [8.29, 6.9, 0.3], "Nb11": [8.77, 0.24, 11.25], "Nb12": [5.4, 11.71, 6.91], "Nb13": [5.26, 6.42, 4.48], "Nb14": [8.11, 4.55, 2.86], "Nb15": [6.0, 11.67, 3.98], "Nb16": [5.4, 1.9, 11.31], "Nb17": [8.95, 1.05, 2.86], "Nb18": [3.46, 7.41, 1.46], "Nb20": [0.58, 7.18, 11.34], "Nb21": [7.68, 1.93, 8.22], "Nb23": [0.26, 10.76, 3.27], "Nb24": [4.88, 8.54, 8.81], "Nb25": [7.13, 8.25, 2.96], "Nb26": [10.33, 7.72, 3.44], "Nb27": [7.69, 7.86, 6.4], "Nb28": [1.78, 10.3, 9.9], "Nb29": [3.3, 10.95, 1.42], "O30": [5.16, 7.65, 2.91], "O31": [9.95, 5.69, 3.51], "O32": [2.06, 11.05, 11.87], "O33": [6.35, 7.96, 7.73], "O34": [8.69, 1.15, 9.52], "O35": [6.38, 10.67, 5.51], "O36": [6.37, 8.05, 4.94], "O37": [1.61, 4.95, 4.44], "O38": [5.31, 7.64, 10.34], "O40": [8.61, 3.5, 7.76], "O41": [13.04, 10.56, 8.47], "O42": [6.92, 0.85, 11.48], "O43": [10.81, 4.26, 5.95], "O45": [4.87, 2.03, 1.43], "O47": [11.42, 12.25, 2.31], "O48": [1.85, 10.15, 2.64], "O49": [8.11, 3.91, 4.8], "O50": [4.52, 12.23, 11.77], "O51": [-0.16, 6.7, 4.32], "O52": [6.55, 3.83, 2.24], "O53": [10.16, 11.77, 7.38], "O54": [1.88, 0.82, 1.89], "O55": [8.63, 5.32, 1.18], "O56": [9.81, 0.25, 4.29], "O57": [9.57, 1.2, 7.03], "O60": [13.08, 12.52, 10.35], "O61": [10.56, 1.18, 11.48], "O62": [3.62, 7.44, 8.06], "O65": [6.84, 0.61, 7.17], "O66": [2.79, 3.83, 0.84], "O67": [3.67, 6.86, 5.33], "O68": [3.47, 9.66, 9.74], "O69": [3.57, 10.79, 6.31], "O70": [6.12, 5.59, 5.94], "O71": [1.43, 6.27, 6.71], "O72": [5.05, 12.7, 5.13], "O73": [4.55, 11.26, 2.76], "O74": [1.01, 5.35, 11.52], "O75": [8.93, 7.83, 2.07], "O76": [12.44, 9.44, 11.15], "O77": [0.28, 3.18, 2.88], "O80": [4.32, 9.42, 12.75], "O81": [9.18, 2.85, 2.57], "O83": [4.26, 1.47, 7.57], "O85": [11.44, 7.62, 1.9], "O86": [7.18, 1.01, 3.53], "O87": [2.45, 7.18, 2.98], "O88": [1.33, 2.56, 11.72], "O89": [3.26, 3.0, 3.06], "O90": [4.48, 5.84, 0.91], "O91": [8.51, -0.04, 1.46], "O92": [0.89, 11.35, 4.99], "O94": [6.95, 10.03, 3.02], "O95": [8.73, 8.21, 4.46], "O96": [5.29, 3.77, -0.15], "O99": [9.17, 10.37, 11.03], "O100": [5.04, -1.4, 7.99], "O101": [11.04, 9.55, 3.77], "O102": [1.61, 8.68, 5.45], "O103": [8.76, 9.1, 7.04], "O104": [8.52, 6.2, 6.75], "Ag105": [9.34, 10.62, 5.81]}}, {"charge": "−1", "unpaired_electrons": 1, "carriers": "on or beside the defect", "lowest_of_the_charges_tried_at_fermi_levels": "above 1.34 eV and below 2.17 eV", "formation_energy_in_r2scan_ev": 11.72, "correction_included_in_hse06_ev": 0.03, "bonds_of_the_added_Ag": "O at 2.07, O at 2.16, O at 2.52 Å", "new_bonds_between_anions": ["O53–O57 at 1.30 Å"], "atoms_with_most_spin": [{"atom": "O57", "spin": 0.52, "from_the_added_atom_angstrom": 2.9, "bonds": "O at 1.29, Nb at 2.17 Å"}, {"atom": "O53", "spin": 0.47, "from_the_added_atom_angstrom": 2.5, "bonds": "O at 1.29, Nb at 2.14, Ag at 2.52 Å"}], "other_minima": [{"uncorrected_energy_over_this_in_hse06_ev": 0.42, "unpaired_electrons": 1, "carriers": "some trapped elsewhere in the film"}, {"uncorrected_energy_over_this_in_hse06_ev": 1.46, "unpaired_electrons": 1}, {"uncorrected_energy_over_this_in_hse06_ev": 1.85, "unpaired_electrons": 1}], "unpaired_electrons_tried_in_either_method": [1, 3], "starts": {"HSE06": 5, "r²SCAN": 34}, "largest_force_ev_per_angstrom": 0.034, "relaxed_positions_of_atoms_that_moved_over_0.15_angstrom": {"Nb1": [1.77, 10.21, 6.24], "Nb3": [1.83, 6.71, 4.79], "Nb5": [4.66, 3.96, 1.84], "Nb6": [7.55, 4.61, 6.5], "Nb7": [1.92, 2.62, 2.03], "Nb8": [11.46, 4.88, 4.5], "Nb10": [4.69, 3.12, 8.22], "Nb11": [8.88, 0.43, 11.23], "Nb12": [5.34, 11.67, 6.98], "Nb13": [5.24, 6.48, 4.46], "Nb14": [8.12, 4.6, 2.9], "Nb15": [5.9, 11.59, 4.05], "Nb17": [8.76, 1.12, 3.03], "Nb18": [3.47, 7.39, 1.44], "Nb21": [7.74, 1.97, 8.09], "Nb23": [0.3, 10.71, 3.2], "Nb24": [4.86, 8.51, 8.78], "Nb25": [7.15, 8.27, 2.95], "Nb26": [10.34, 7.7, 3.43], "Nb27": [7.72, 7.96, 6.38], "Nb28": [1.71, 10.22, 9.88], "Nb29": [3.35, 10.93, 1.33], "O30": [5.15, 7.7, 2.88], "O31": [9.94, 5.63, 3.49], "O32": [2.18, 11.05, 11.79], "O33": [6.33, 8.03, 7.68], "O34": [8.73, 1.22, 9.48], "O35": [6.25, 10.58, 5.58], "O36": [6.38, 8.07, 4.9], "O37": [1.6, 4.92, 4.4], "O38": [5.33, 7.63, 10.31], "O40": [8.46, 3.71, 7.95], "O41": [12.9, 10.49, 8.46], "O42": [7.0, 0.95, 11.49], "O43": [10.84, 4.16, 5.9], "O45": [4.81, 2.06, 1.37], "O47": [11.61, 12.13, 2.18], "O48": [1.9, 10.12, 2.59], "O49": [8.07, 4.07, 4.87], "O50": [4.65, 12.16, 11.71], "O51": [-0.18, 6.63, 4.31], "O52": [6.56, 3.81, 2.27], "O53": [9.72, 13.01, 7.13], "O54": [2.02, 0.81, 1.85], "O55": [8.59, 5.3, 1.18], "O56": [9.9, 0.23, 4.16], "O57": [8.58, 1.81, 6.1], "O60": [12.98, 12.43, 10.33], "O61": [10.61, 1.41, 11.5], "O64": [6.22, 3.19, 7.0], "O65": [6.67, 0.54, 7.3], "O66": [2.81, 3.88, 0.86], "O67": [3.64, 6.91, 5.3], "O68": [3.36, 9.53, 9.68], "O69": [3.48, 10.66, 6.37], "O70": [6.03, 5.64, 5.97], "O71": [1.44, 6.21, 6.69], "O72": [4.92, 12.61, 5.19], "O73": [4.57, 11.17, 2.75], "O74": [1.01, 5.3, 11.51], "O75": [8.94, 7.82, 2.07], "O76": [12.39, 9.41, 11.22], "O77": [0.33, 3.12, 2.85], "O80": [4.34, 9.38, 12.68], "O81": [9.16, 2.89, 2.73], "O83": [4.12, 1.46, 7.58], "O85": [11.44, 7.51, 1.9], "O86": [7.01, 1.02, 3.66], "O87": [2.44, 7.16, 2.96], "O88": [1.44, 2.53, 11.7], "O89": [3.33, 3.01, 3.09], "O90": [4.52, 5.85, 0.89], "O91": [8.53, 0.21, 1.5], "O92": [0.89, 11.29, 4.97], "O94": [7.03, 10.05, 3.06], "O95": [8.74, 8.15, 4.46], "O96": [5.35, 3.8, -0.17], "O99": [9.39, 10.55, 11.09], "O100": [4.95, -1.41, 8.1], "O101": [11.07, 9.49, 3.69], "O103": [8.8, 9.16, 7.05], "O104": [8.47, 6.28, 6.78], "Ag105": [9.57, 10.77, 6.0]}}, {"charge": "−2", "unpaired_electrons": 0, "carriers": "on or beside the defect", "formation_energy_in_r2scan_ev": 13.04, "correction_included_in_hse06_ev": 0.11, "bonds_of_the_added_Ag": "O at 2.13, O at 2.26, O at 2.46 Å", "new_bonds_between_anions": ["O53–O57 at 1.42 Å"], "other_minima": [{"uncorrected_energy_over_this_in_hse06_ev": 0.18, "unpaired_electrons": 0}], "unpaired_electrons_tried_in_either_method": [0, 2], "starts": {"HSE06": 3, "r²SCAN": 31}, "largest_force_ev_per_angstrom": 0.014, "relaxed_positions_of_atoms_that_moved_over_0.15_angstrom": {"Nb1": [1.84, 10.21, 6.27], "Nb2": [12.41, 1.18, 12.03], "Nb3": [1.85, 6.66, 4.86], "Nb5": [4.54, 3.92, 1.8], "Nb6": [8.01, 4.49, 6.41], "Nb7": [1.68, 2.74, 1.98], "Nb8": [11.26, 4.97, 4.61], "Nb11": [8.83, 0.3, 11.21], "Nb12": [5.42, 11.75, 6.95], "Nb13": [5.37, 6.31, 4.5], "Nb14": [8.05, 4.48, 2.78], "Nb15": [5.98, 11.63, 4.02], "Nb17": [8.93, 1.02, 2.86], "Nb18": [3.45, 7.39, 1.51], "Nb19": [2.37, 6.0, 8.27], "Nb20": [0.62, 7.14, 11.3], "Nb21": [7.82, 2.06, 8.13], "Nb22": [2.38, 4.1, 10.6], "Nb23": [0.15, 10.78, 3.37], "Nb24": [4.95, 8.54, 8.73], "Nb26": [10.32, 7.74, 3.38], "Nb27": [7.78, 7.92, 6.28], "Nb28": [1.81, 10.27, 9.94], "Nb29": [3.27, 10.99, 1.45], "O30": [5.09, 7.59, 2.9], "O31": [9.94, 5.68, 3.43], "O32": [2.08, 10.98, 11.93], "O33": [6.41, 8.02, 7.66], "O34": [8.73, 1.25, 9.56], "O35": [6.31, 10.63, 5.55], "O36": [6.32, 8.01, 4.9], "O37": [1.4, 4.86, 4.59], "O38": [5.36, 7.65, 10.29], "O40": [8.46, 3.87, 8.16], "O41": [13.03, 10.52, 8.5], "O42": [6.96, 0.95, 11.54], "O43": [10.27, 4.38, 5.93], "O45": [4.74, 2.06, 1.4], "O47": [11.42, 12.25, 2.35], "O48": [1.83, 10.36, 2.78], "O49": [8.01, 3.97, 4.59], "O50": [4.58, 12.18, 11.76], "O51": [-0.23, 6.66, 4.32], "O52": [6.52, 3.81, 2.09], "O53": [9.79, 13.35, 7.29], "O54": [1.8, 0.93, 1.64], "O55": [8.68, 5.34, 1.12], "O56": [9.82, 0.27, 4.29], "O57": [8.54, 2.23, 6.22], "O58": [3.52, 5.51, 10.2], "O60": [13.24, 12.53, 10.43], "O61": [10.67, 1.11, 11.49], "O62": [3.66, 7.46, 7.97], "O63": [3.8, 2.82, 10.06], "O65": [6.73, 0.59, 7.35], "O66": [2.68, 3.95, 0.84], "O67": [3.67, 6.61, 5.29], "O68": [3.45, 9.56, 9.76], "O69": [3.51, 10.81, 6.3], "O70": [6.35, 5.54, 5.87], "O71": [1.42, 6.27, 6.75], "O72": [5.1, 12.73, 5.18], "O73": [4.48, 11.34, 2.82], "O74": [0.99, 5.36, 11.45], "O75": [8.91, 7.88, 2.01], "O76": [12.42, 9.46, 11.17], "O77": [0.15, 3.22, 2.94], "O80": [4.27, 9.43, 12.87], "O81": [9.14, 2.8, 2.44], "O82": [1.49, 4.34, 9.03], "O83": [4.19, 1.54, 7.54], "O84": [4.68, 4.91, 3.41], "O85": [11.43, 7.6, 1.89], "O86": [7.14, 0.95, 3.49], "O88": [1.24, 2.65, 11.66], "O89": [3.1, 3.01, 3.04], "O91": [8.54, -0.07, 1.45], "O92": [0.76, 11.27, 5.16], "O94": [6.85, 10.0, 3.01], "O95": [8.66, 8.14, 4.37], "O96": [5.23, 3.78, -0.19], "O97": [7.14, 6.1, 3.3], "O99": [9.15, 10.44, 10.93], "O100": [4.96, -1.39, 8.03], "O101": [11.03, 9.51, 3.76], "O102": [1.65, 8.57, 5.44], "O103": [8.84, 9.17, 6.88], "O104": [8.64, 6.28, 6.68], "Ag105": [9.54, 11.17, 6.71]}}, {"charge": "−3", "unpaired_electrons": 1, "carriers": "on or beside the defect", "formation_energy_in_r2scan_ev": 14.48, "correction_included_in_hse06_ev": 0.11, "bonds_of_the_added_Ag": "O at 2.07, O at 2.07, O at 2.11, O at 2.26 Å", "atoms_with_most_spin": [{"atom": "Ag105", "spin": 0.51}, {"atom": "O103", "spin": 0.11, "from_the_added_atom_angstrom": 2.1, "bonds": "Nb at 1.78, Ag at 2.07 Å"}, {"atom": "O53", "spin": 0.11, "from_the_added_atom_angstrom": 2.1, "bonds": "Nb at 1.77, Ag at 2.11 Å"}], "other_minima": [{"uncorrected_energy_over_this_in_hse06_ev": 0.1, "unpaired_electrons": 1}, {"uncorrected_energy_over_this_in_hse06_ev": 1.86, "unpaired_electrons": 1, "carriers": "some trapped elsewhere in the film"}], "unpaired_electrons_tried_in_either_method": [1], "starts": {"HSE06": 3, "r²SCAN": 25}, "largest_force_ev_per_angstrom": 0.029, "relaxed_positions_of_atoms_that_moved_over_0.15_angstrom": {"Nb1": [0.98, 10.47, 6.5], "Nb2": [12.33, 1.21, 11.77], "Nb3": [1.67, 7.1, 4.86], "Nb4": [5.36, 5.5, -1.31], "Nb5": [4.73, 4.16, 1.69], "Nb6": [7.18, 4.79, 6.71], "Nb7": [2.21, 2.65, 2.11], "Nb8": [11.62, 4.9, 4.53], "Nb10": [4.47, 3.25, 8.18], "Nb11": [8.87, 0.74, 10.96], "Nb12": [4.41, 11.85, 7.05], "Nb13": [5.01, 6.63, 4.41], "Nb14": [8.19, 4.69, 3.2], "Nb15": [6.17, 11.02, 4.12], "Nb16": [5.34, 1.92, 11.12], "Nb17": [8.45, 1.13, 3.0], "Nb18": [3.45, 7.31, 1.58], "Nb19": [2.22, 6.04, 8.29], "Nb21": [7.37, 1.82, 7.69], "Nb23": [0.21, 10.79, 3.02], "Nb24": [4.72, 8.61, 8.85], "Nb27": [7.59, 8.41, 6.32], "Nb28": [1.67, 10.02, 10.03], "Nb29": [3.41, 10.91, 1.39], "O30": [5.15, 7.86, 2.7], "O31": [9.86, 5.51, 3.61], "O32": [2.3, 11.25, 11.63], "O33": [6.28, 8.68, 7.65], "O34": [8.37, 1.09, 9.1], "O35": [7.3, 10.38, 5.51], "O37": [1.58, 5.21, 4.5], "O39": [1.32, 6.99, 9.6], "O40": [8.15, 3.64, 7.78], "O41": [13.09, 9.96, 8.68], "O42": [7.03, 1.32, 11.44], "O43": [11.07, 4.13, 5.93], "O44": [2.04, 7.03, 0.42], "O45": [4.29, 2.3, 1.13], "O46": [5.91, 5.04, 8.73], "O47": [11.64, 12.29, 1.96], "O48": [1.8, 10.18, 2.37], "O49": [7.87, 4.27, 5.08], "O50": [4.8, 12.06, 11.67], "O51": [-0.36, 6.68, 4.38], "O52": [6.34, 3.89, 2.43], "O53": [11.11, 11.41, 7.33], "O54": [2.23, 0.81, 1.94], "O55": [8.47, 5.14, 1.29], "O56": [9.67, 0.14, 3.85], "O57": [8.31, 1.34, 6.23], "O58": [3.62, 5.45, 10.2], "O59": [3.51, 4.67, 7.58], "O60": [12.67, 12.1, 10.23], "O61": [10.54, 1.66, 11.23], "O62": [3.66, 7.4, 8.04], "O63": [3.71, 2.85, 10.04], "O64": [5.9, 3.16, 6.88], "O65": [5.88, 0.59, 7.21], "O66": [2.61, 4.1, 0.92], "O67": [3.51, 7.28, 5.31], "O68": [3.4, 9.28, 10.07], "O69": [2.46, 11.58, 6.75], "O70": [5.57, 5.49, 5.71], "O71": [1.34, 6.47, 6.78], "O72": [4.7, 11.29, 5.29], "O73": [4.74, 10.97, 2.68], "O77": [0.56, 3.18, 2.89], "O79": [5.92, 2.27, 9.27], "O80": [4.17, 9.27, 12.72], "O81": [8.91, 2.93, 2.97], "O82": [1.46, 4.4, 9.1], "O83": [3.54, 1.85, 7.42], "O84": [4.15, 5.62, 3.02], "O86": [6.64, 0.87, 3.65], "O87": [2.25, 7.47, 3.06], "O88": [1.5, 2.45, 11.5], "O89": [3.5, 3.19, 3.22], "O90": [4.63, 5.94, 0.68], "O91": [8.42, 0.58, 1.33], "O92": [0.77, 11.39, 4.6], "O95": [8.59, 8.11, 4.42], "O96": [5.41, 3.86, -0.28], "O99": [9.42, 10.83, 11.08], "O100": [4.15, -1.27, 8.05], "O101": [10.96, 9.51, 3.57], "O102": [1.1, 8.84, 5.45], "O103": [9.11, 9.09, 6.97], "O104": [7.84, 6.55, 6.82], "Ag105": [9.19, 11.11, 6.51]}}, {"charge": "−4", "unpaired_electrons": 0, "carriers": "on or beside the defect", "lowest_of_the_charges_tried_at_fermi_levels": "above 2.17 eV", "formation_energy_in_r2scan_ev": 15.97, "correction_included_in_hse06_ev": 0.26, "bonds_of_the_added_Ag": "O at 2.12, O at 2.15, O at 2.33 Å", "other_minima": [{"uncorrected_energy_over_this_in_hse06_ev": 0.26, "unpaired_electrons": 0}], "unpaired_electrons_tried_in_either_method": [0, 2], "starts": {"HSE06": 2, "r²SCAN": 17}, "largest_force_ev_per_angstrom": 0.018, "relaxed_positions_of_atoms_that_moved_over_0.15_angstrom": {"Nb1": [1.32, 10.48, 6.31], "Nb2": [12.27, 1.24, 11.67], "Nb3": [1.72, 7.02, 4.83], "Nb4": [5.35, 5.5, -1.28], "Nb5": [4.74, 4.06, 1.8], "Nb6": [7.36, 4.8, 6.79], "Nb7": [2.12, 2.59, 2.05], "Nb8": [11.59, 4.87, 4.48], "Nb10": [4.58, 3.06, 8.14], "Nb11": [8.91, 0.7, 11.0], "Nb12": [4.9, 11.69, 6.87], "Nb14": [8.16, 4.68, 3.2], "Nb15": [5.71, 11.5, 4.01], "Nb17": [8.62, 1.12, 3.03], "Nb18": [3.48, 7.41, 1.49], "Nb21": [7.63, 1.84, 7.69], "Nb23": [0.27, 10.71, 2.89], "Nb24": [4.73, 8.56, 8.86], "Nb25": [7.1, 8.25, 2.96], "Nb26": [10.3, 7.75, 3.5], "Nb27": [7.6, 8.16, 6.39], "Nb29": [3.29, 10.9, 1.13], "O30": [5.1, 7.8, 2.87], "O31": [9.87, 5.54, 3.57], "O32": [2.32, 11.3, 11.44], "O33": [6.28, 8.29, 7.72], "O34": [8.57, 1.06, 9.13], "O35": [5.76, 10.46, 5.55], "O36": [6.3, 8.1, 4.9], "O37": [1.58, 5.13, 4.39], "O38": [5.42, 7.63, 10.29], "O40": [8.32, 3.69, 7.92], "O41": [13.1, 9.93, 8.54], "O42": [7.06, 1.22, 11.43], "O43": [11.06, 4.11, 5.9], "O44": [2.06, 7.15, 0.36], "O45": [4.47, 2.18, 1.19], "O46": [6.05, 5.12, 8.78], "O47": [11.63, 12.19, 1.81], "O48": [1.75, 10.01, 2.02], "O49": [7.96, 4.28, 5.12], "O50": [4.8, 12.07, 11.56], "O51": [-0.33, 6.63, 4.37], "O52": [6.44, 3.81, 2.4], "O53": [11.84, 11.95, 7.24], "O54": [2.11, 0.76, 1.78], "O55": [8.48, 5.23, 1.33], "O56": [9.92, 0.16, 3.85], "O57": [8.53, 1.47, 6.25], "O58": [3.65, 5.44, 10.21], "O60": [12.54, 12.09, 10.16], "O61": [10.52, 1.77, 11.21], "O63": [3.78, 2.81, 10.05], "O64": [6.08, 3.17, 6.91], "O65": [6.21, 0.55, 7.26], "O66": [2.68, 3.99, 0.88], "O67": [3.54, 7.19, 5.32], "O68": [3.36, 9.38, 9.95], "O69": [3.0, 11.18, 6.47], "O71": [1.4, 6.32, 6.71], "O72": [4.78, 12.67, 5.05], "O73": [4.51, 11.09, 2.63], "O75": [8.92, 7.77, 2.12], "O77": [0.49, 3.12, 2.81], "O79": [6.05, 2.31, 9.31], "O80": [4.36, 9.33, 12.59], "O81": [9.01, 2.93, 2.99], "O83": [3.76, 1.6, 7.47], "O84": [4.41, 5.27, 3.34], "O86": [6.88, 0.87, 3.66], "O87": [2.37, 7.37, 3.01], "O88": [1.47, 2.46, 11.46], "O89": [3.42, 3.05, 3.17], "O90": [4.56, 5.91, 0.88], "O91": [8.51, 0.58, 1.34], "O94": [7.02, 10.03, 3.08], "O95": [8.67, 8.11, 4.48], "O96": [5.39, 3.87, -0.24], "O99": [9.52, 10.79, 11.13], "O100": [4.52, -1.38, 8.0], "O101": [11.03, 9.47, 3.56], "O102": [1.13, 8.72, 5.37], "O103": [8.66, 9.46, 6.85], "O104": [8.27, 6.47, 6.96], "Ag105": [9.89, 11.18, 6.73]}}], "notes_on_the_results": {"warnings": ["A later check found that this learned potential's quench tends to leave Nb₂O₅ too open. We haven't tested how that affects the defects."]}}